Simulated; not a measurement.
{"formula": "Cs2TlZrOF5", "space_group": "I4mm", "property": "band gap", "method": {"name": "HSE06, without phonons or spin–orbit coupling, but for the values that name the coupling", "program": "dft", "known_error": "In our tests on ten halides of Tl or Pb, HSE06 without spin–orbit coupling missed the measured gap by 0.3 eV on average, either way."}, "notes": ["HSE06's band edges were sought on its k-mesh, at points where the ground state's bands lie at or near their edges, and where its own levels pointed to a narrower gap. So a place that symmetry doesn't fix is usually taken from those bands, and is only rough.", "The change that spin–orbit coupling makes to the gap is from HSE06 made self-consistent with it.", "In our tests on five halides of Tl or Pb, HSE06's gap with the coupling was 0.4 to 1.0 eV narrower than the measured one.", "Coordinates of k are in the reciprocal axes of the conventional cell."], "structure": {"cell": {"a": 6.73, "c": 9.439}, "sites": [["Cs", "4b", 0, 0.5, 0], ["Tl", "2a", 0, 0, 0.231], ["Zr", "2a", 0, 0, 0.7653], ["O", "2a", 0, 0, 0.9657], ["F", "2a", 0, 0, 0.5378], ["F", "8c", 0.2155, 0.2155, 0.7417]], "relaxed_in": "r²SCAN", "starting_structure": "a calculated one from the Materials Project"}, "values": {"band_gap_eV": 5.34, "gap_type": "indirect", "valence_top_at": "zone-boundary point k = (0.5, 0, 0.5)", "conduction_bottom_at": "near k = (0.25, 0.25, 0)", "least_direct_gap_eV": 5.6, "least_direct_gap_at": "zone-boundary point k = (0.5, 0, 0.5)", "band_gap_with_spin_orbit_eV": 5.11, "least_direct_gap_with_spin_orbit_eV": 5.22}, "ground_state": {"method": "r²SCAN", "program": "dft", "energy_above_hull_meV_per_atom": 27, "band_gap_eV": 4.6, "band_gap_with_spin_orbit_eV": 4.33, "magnetic_order": "none"}, "run_times": {"this_property": ["HSE06 single point with band energies, 2 runs (10 atoms): 12 s (3×3×3 k-mesh, bands at 6 k-points) and 14 s (16 k-points, bands at 2 k-points) on 16 vCPUs (Intel Xeon).", "HSE06+SOC single point with band energies (10 atoms, 16 k-points, bands at 2 k-points): 2.1 min on 16 vCPUs (Intel Xeon).", "Together these used 41 vCPU-minutes."]}}